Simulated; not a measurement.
{"formula": "Cd3BeS4", "space_group": "I-42m", "property": "surface energy and band edges", "of": {"face": "(1 0 2)", "termination": "S, with Cd3BeS2 at 0.23 Å beneath it as cut"}, "method": {"name": "r²SCAN on a slab, with HSE06 for the band edges that are marked so", "program": "dft", "known_error": "In our tests on ten faces, ionisation energies were on average 0.4 eV off in HSE06 and 0.8 in r²SCAN, and up to 1.1 and 1.7 too low (MgO), and seven faces' affinities 0.3 and 0.4 eV off on average, and up to 0.9 and 1.2; the surface energy is untested."}, "notes": ["The cut breaks 6.7 Cd–S (2.53 to 2.56 Å) and 2.2 Be–S (2.14 Å) bonds per nm², for the two new faces together.", "The slab is bare and stoichiometric. A learned potential (PET-OMat) chose its cut and starting positions, from which r²SCAN relaxed it, with its middle held. A reconstruction may have been missed.", "The remaining notes are on the crystal's structure and ground state.", "The gap in r²SCAN is typically 20 to 30% too narrow, by our tests."], "values": {"surface_energy_J_per_m2": 0.48, "ionisation_energy_eV": 6.37, "electron_affinity_eV": 4.22, "ionisation_energy_hse06_eV": 6.73, "electron_affinity_hse06_eV": 4.02, "gap_at_face_eV": 2.15, "tensile_surface_stress_averaged_over_directions_N_per_m": 0.1, "outer_atoms_move_out_from_slab_middle_A": {"S": 0.09}}, "structure": {"cell": {"a": 5.634, "c": 11.119}, "sites": [["Cd", "2a", 0, 0, 0], ["Cd", "4d", 0, 0.5, 0.25], ["Be", "2b", 0, 0, 0.5], ["S", "8i", 0.2186, 0.2186, 0.3887]], "relaxed_in": "r²SCAN", "starting_structure": "a calculated one from the Alexandria database", "slab": {"atoms": 72, "thickness_A": 17.8, "surface_cell": {"a": 5.63, "b": 15.83, "gamma": 90.0}}}, "ground_state": {"method": "r²SCAN", "program": "dft", "energy_above_hull_meV_per_atom": 32, "magnetic_order": "none"}, "run_times": {"this_property": ["The learned potential PET-OMat, first guess at the structure, which DFT may not use (8 atoms): 8 s on 4 vCPUs (Intel Xeon).", "The learned potential PET-OMat, screening and relaxations of candidate slabs, 3 runs (at most 128 atoms): from 50 s (1 face) to 5.0 min (13 faces) on 16 vCPUs (AMD EPYC), summing to 6.9 min.", "r²SCAN relaxation in a fixed cell, 5 runs (cell with vacuum): from 14 s (24 atoms, 9 k-points, 5 steps) to 50 s (72 atoms, 6 k-points, 5 steps) on 16 vCPUs (AMD EPYC), summing to 2.2 min.", "r²SCAN relaxation in a fixed cell (24 atoms, 9 k-points, cell with vacuum, 4 steps): 82 s on 4 vCPUs (Intel Xeon Platinum 8375C).", "r²SCAN single point, 10 runs: from 5 s (8 atoms, 63 k-points) to 79 s (48 atoms, 8 k-points, cell with vacuum) on 4 vCPUs, summing to 4.9 min.", "r²SCAN single point, 3 runs (cell with vacuum): from 13 s (40 atoms, 9 k-points) to 38 s (72 atoms, 8 k-points) on 16 vCPUs (AMD EPYC), summing to 70 s.", "r²SCAN single point with band energies, 3 runs (cell with vacuum): from 30 s (40 atoms, 9 k-points, bands at 13 k-points) to 1.9 min (72 atoms, 8 k-points, bands at 18 k-points) on 16 vCPUs (AMD EPYC), summing to 3.0 min.", "r²SCAN single point with band energies (8 atoms, 75 k-points, bands at 1 k-point): 8 s on 4 vCPUs (AMD EPYC).", "HSE06 single point with band energies (8 atoms, 75 k-points, bands at 2 k-points): 17 s on 16 vCPUs (AMD EPYC).", "HSE06 single point, 3 runs (cell with vacuum): from 28 s (24 atoms, 4 k-points) to 1.7 min (48 atoms, 3 k-points) on 16 vCPUs (AMD EPYC), summing to 2.9 min.", "Together these used 4.8 vCPU-hours.", "These runs were for 3 cuts of its faces together."]}}